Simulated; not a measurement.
{"formula": "Ag2AuSn", "space_group": "I-4m2", "property": "electric field gradients and quadrupole couplings", "method": {"name": "r²SCAN", "program": "dft", "known_error": "These runs use's own PAW data, which differ from the ground state's."}, "notes": ["The gradients are for atoms at rest. Vzz is the tensor's principal value of largest size. A coupling is the size of eQVzz/h, for the isotope's tabulated quadrupole moment Q (Stone, IAEA, INDC(NDS)-0833, 2021). A site's number counts its element's sites in the structure's order.", "Spin–orbit coupling is left out, which can move the gradients at and beside Au and Sn. In our tests it moved some heavy elements' by next to nothing, and Bi's in Bi₂Se₃ by over half."], "caution": "Some of these results are doubtful; see the notes after them.", "structure": {"cell": {"a": 4.37, "c": 7.936}, "sites": [["Ag", "2a", 0, 0, 0], ["Ag", "2c", 0, 0.5, 0.25], ["Au", "2b", 0, 0, 0.5], ["Sn", "2d", 0, 0.5, 0.75]], "relaxed_in": "r²SCAN", "starting_structure": "a calculated one from the Alexandria database"}, "values": {"sites": {"Ag1": {"Vzz_1e21_V_per_m2": 2.99, "asymmetry": 0.0}, "Ag2": {"Vzz_1e21_V_per_m2": -0.99, "asymmetry": 0.0}, "Au": {"Vzz_1e21_V_per_m2": 2.38, "asymmetry": 0.0, "Vzz_axis": "along c", "isotope": "197Au", "quadrupole_coupling_size_MHz": 31.5, "highest_NQR_line_MHz": 15.8}, "Sn": {"Vzz_1e21_V_per_m2": 4.1, "asymmetry": 0.0}}}, "ground_state": {"method": "r²SCAN", "program": "dft", "energy_above_hull_meV_per_atom": 57, "magnetic_order": "none"}, "notes_on_the_results": {"notes": ["By Löwdin's projections in the DFT code, Au's d orbitals hold 9.72 electrons, and dxy + dx²−y² − (dxz + dyz)/2 − dz² is +0.02, with z along the axis of Vzz. These counts move charge from anions to cations, so they compare only between sites with like neighbours, and to about 0.03 electron. A positive imbalance makes Vzz more positive, but uneven p orbitals, which aren't counted, often outweigh it.", "The gradient at Au is less sure than the known error says. Those of linear gold(I) were 11 to 38% too small, and those of square-planar gold(III) up to 1.9 mm/s off, most of all where the measured one is near zero.", "At Ag1, Ag2 and Sn, a coarser mesh of k-points may change the gradient by up to a quarter, or by 0.04 × 10²¹ V/m² where it is small."]}, "run_times": {"this_property": ["r²SCAN single point with electric field gradients (4 atoms, 15,552 k-points): 86 s on 4 vCPUs (Intel Xeon).", "r²SCAN single point with electric field gradients on a coarser k-mesh as a check (4 atoms, 5,488 k-points): 36 s on 4 vCPUs (Intel Xeon).", "r²SCAN single point (4 atoms, 15×15×15 k-mesh): 40 s on 4 vCPUs (AMD EPYC).", "Together these used 11 vCPU-minutes."]}}